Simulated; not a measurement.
{"formula": "Zr3SnO8", "space_group": "I-42m", "property": "orbital make-up of the electronic states", "method": {"name": "r²SCAN, with Löwdin's projections of the states", "program": "our DFT code", "known_error": "In our tests on 61 crystals, our DFT code and VASP agreed within 0.05 eV on a centre and 1 point on a share nine times in ten, but another choice of orbitals often changes a share by 10 to 60% of itself, and typically moves a centre by 0.1 eV, or by 0.3 for an early metal's d and 0.7 for a metal's p."}, "notes": ["Our DFT code projects the states on free atoms' orbitals, made orthogonal by Löwdin's method, and our own script averages over energy, so counts and shares are approximate.", "A shell's centre is the mean energy of the middle 80% of its filled states, over all its element's atoms, and its marks are the means around their 10% and 90% points. Its count includes its share of the bonds, so a formally empty shell has one too.", "What a shell has below the lowest energy that is counted, as in the 2s bands of N, O and F, is left out, so its count can be short.", "Energies are from the valence-band top, and states are counted down to −12 eV, or −17 for Sn 5s. A shell may have gaps between its marks, so its centre is a mean and needn't be a level. Weight in a distant band can pull a mark far out, and the centre too.", "The shares of the highest filled and the lowest empty state are means over any states that are degenerate with them. Those within 0.3 eV can differ, since a flatter band nearby can outweigh that state.", "The rest of the states lies in shells that aren't named, such as most elements' outer s, or in no orbital, as between the atoms. Most metals' empty p shells aren't projected on, so their neighbours' counts and shares take in part of that weight.", "These states are calculated without spin–orbit coupling, which would split Sn 5p.", "The remaining notes are on the crystal's structure and ground state.", "The gap in r²SCAN is typically 20 to 30% too narrow, by our tests."], "structure": {"cell": {"a": 5.094, "c": 10.541}, "sites": [["Zr", "2a", 0, 0, 0], ["Zr", "4d", 0, 0.5, 0.25], ["Sn", "2b", 0, 0, 0.5], ["O", "8i", 0.2197, 0.2197, 0.1557], ["O", "8i", 0.2358, 0.2358, 0.4041]], "relaxed_in": "r²SCAN", "starting_structure": "a calculated one from the Alexandria database"}, "values": {"filled_shells": {"Zr 4d": {"electrons_per_atom": 1.7, "centre_eV": -2.97, "lower_mark_eV": -4.6, "upper_mark_eV": -1.0}, "Sn 5s": {"electrons_per_atom": 0.6, "centre_eV": -5.96, "lower_mark_eV": -6.5, "upper_mark_eV": -3.1}, "Sn 5p": {"electrons_per_atom": 0.9, "centre_eV": -3.69, "lower_mark_eV": -4.7, "upper_mark_eV": -1.4}, "O 2p": {"electrons_per_atom": 4.9, "centre_eV": -2.1, "lower_mark_eV": -4.3, "upper_mark_eV": -0.4}}, "shares_within_0.3_eV_of_the_valence_band_top_percent": {"O 2p": 95, "Zr 4d": 3, "the rest": 2}, "shares_within_0.3_eV_of_the_conduction_band_bottom_percent": {"Zr 4d": 43, "Sn 5s": 29, "O 2p": 18, "the rest": 10}, "shares_of_the_highest_filled_state_percent": {"O 2p": 99, "the rest": 1}, "shares_of_the_lowest_empty_state_percent": {"Sn 5s": 33, "O 2p": 23, "Zr 4d": 23, "the rest": 21}}, "ground_state": {"method": "r²SCAN", "program": "our DFT code", "energy_above_hull_meV_per_atom": 54, "magnetic_order": "none"}, "run_times": {"this_property": ["Our DFT code, r²SCAN single point with density of states (12 atoms, 6×6×6 k-mesh, 12×12×12 k-mesh for the density of states): 14 s on 16 vCPUs (AMD EPYC)."]}}